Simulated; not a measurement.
{"formula": "La6P3TeS2", "space_group": "C2/m", "property": "Bader charges", "method": {"name": "r²SCAN+rVV10, with Bader's analysis of the density", "program": "our DFT code", "known_error": "In our tests on over 100 crystals, our DFT code's and VASP's mean charges of an element differed by 0.01 e in the median, and by about 0.3 e at most, in perchlorates, where our DFT code's match a calculation with all the electrons."}, "notes": ["Sites are numbered by element in the order of the structure's list, and are given only where an element's atoms differ by 0.05 e or more.", "A Bader charge is not an oxidation state: in a salt it's usually smaller, and in an alloy it also counts how the atoms share the space.", "Our own script averages the atoms' charges, and gives any maximum of the density on a bond between two like atoms of a non-metal or metalloid to those atoms.", "Electrons between the atoms, as in an electride, count as an atom's unless the density has a maximum there.", "The values leave out spin–orbit coupling."], "values": {"mean_charges_e": {"La": 1.64, "P": -1.84, "Te": -1.33, "S": -1.48}, "charges_of_unlike_sites_e": {"La1": 1.67, "La2": 1.65, "La3": 1.59}, "mean_basin_volumes_Å3": {"La": 22.9, "P": 32.2, "Te": 39.1, "S": 30.9}}, "structure": {"cell": {"a": 18.72, "b": 4.268, "c": 8.619, "beta": 103.73}, "sites": [["La", "4i", 0.1654, 0, 0.0867], ["La", "4i", 0.1746, 0, 0.5831], ["La", "4i", 0.4995, 0, 0.7712], ["P", "2a", 0, 0, 0], ["P", "4i", 0.3349, 0, 0.6686], ["Te", "2c", 0, 0, 0.5], ["S", "4i", 0.3314, 0, 0.1647]], "relaxed_in": "r²SCAN+rVV10", "starting_structure": "a calculated one from the Alexandria database"}, "ground_state": {"method": "r²SCAN+rVV10", "program": "our DFT code", "energy_above_hull_meV_per_atom": 29, "magnetic_order": "none"}, "run_times": {"this_property": ["Our DFT code, r²SCAN+rVV10 single point with Bader charges (12 atoms, 288 k-points): 24 s on 16 vCPUs (AMD EPYC)."]}}